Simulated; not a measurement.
{"material": "amorphous SiO₂/largely crystalline HfO₂ with an oxide layer of 50% Li and 50% Mg", "family": "dipole layers between amorphous silica and largely crystalline hafnia", "design": {"dopant": "Li", "codopant": "Mg", "share": 50}, "added_cations_1e14_per_cm2": {"Li": 3.63, "Mg": 3.63}, "method": "Learned potentials made this structure. NEP89 quenched the two films, and PET-MAD relaxed them, and then, with every mass set to 25 u, melted the middle of the stack at 5000 K, held it at 3200 K for 4.5 ps, cooled it to 1400 K in 9 ps and then to 100 K, and relaxed it. r²SCAN at 500 eV (PAW, Γ point, dipole correction) then relaxed it for up to 12 steps, towards 0.12 eV/Å. Atoms tagged 0 stayed where the potentials put them, and those tagged 2 moved as one body. The undoped stacks' and crystalline oxides' values were calculated beforehand in the DFT code, with the same PAW files. A threshold shift is the vacuum step of a blank, which is the same stack with a layer of HfO₂, less this stack's.", "check_against_measurements": "This method missed its check: for six elements, differences between mean shifts were 0.32 V off, where 0.25 was allowed and predicting no change gives 0.44. That supports a large change's direction, and not its size. The other quantities are unchecked. No measured shift was compared for Li.", "limits": "There is no silicon channel, gate metal or fixed charge, and the layer was put at the interface by hand. The potentials have no explicit long-range electrostatics. PET-MAD's energies favour large dipoles more than r²SCAN's do, so it probably exaggerates differences between layers. The slab's free faces can set its gap. The melt's height is fixed by an assumed volume for each oxide, which the added thickness mostly repeats.", "note": "This is one small glass. Its step scatters from glass to glass by 0.6 to 1.2 V, depending on the layer, so only the mean of many is a prediction. A state's shares are as the DFT code divides it among the atoms, and another division would give other shares.", "zero_of_the_shifts": "The blank only adds HfO₂ to HfO₂, which should shift nothing, yet its vacuum step lies 0.26 ± 0.05 V from that of the stack with no layer, for an unknown cause. So the zero of these shifts is unsure by about that much, and those from the blank were mostly more negative than the measured ones.", "threshold_shift_of_all_cells_V": {"mean": -0.678, "standard_error": 0.085, "cells": 128, "mean_from_the_stack_with_no_layer": -0.414}, "r2SCAN": {"vacuum_step_hafnia_less_silica_eV": -0.148, "slab_gap_eV": 4.093, "highest_filled_state_shares": {"O": 0.96, "Si": 0.0, "Hf": 0.04, "Mg": 0.0, "Li": 0.0}, "lowest_empty_state_shares": {"O": 0.62, "Si": 0.27, "Hf": 0.06, "Mg": 0.04, "Li": 0.01}, "threshold_shift_V": -1.46, "largest_force_left_eV_per_angstrom": 0.09, "dopants": {"Li": {"effective_coordination_number": 3.07, "oxygen_bond_angstrom": 1.954, "share_of_its_oxygens_on_Si": 0.18, "share_of_its_oxygens_on_Hf": 1.0}, "Mg": {"effective_coordination_number": 3.77, "oxygen_bond_angstrom": 2.013, "share_of_its_oxygens_on_Si": 0.57, "share_of_its_oxygens_on_Hf": 0.43}}, "Si_O_Si_bridges": 42, "oxygens_on_one_Si": 12, "O_O_bonds": 0}, "structure_from_the_learned_potentials": {"cell_angstrom": [10.5, 10.5, 28.0], "elements": "O O O Si O Si O Si O O O Si Si O Si O Si O O Si O O O Si Si O O O Si Si O Si O Si O Si O Si O Si O O Si O Si O O O O Si O O O O O O O O O O Si O Si O Si O O O O O Si O Hf Hf O Hf O O O O O O Hf O Hf Hf O Hf O Hf O O O O O Hf Hf Hf O O Hf O Hf O O O O Hf Hf O O O Hf O O O Hf O O Hf O O O Hf O O O O O O Hf O Hf O O O Hf O O Hf O O Hf O O O Mg Mg O O O Li Mg Li O Li Li Mg", "tags": "11101001101000111110100100000011100101010110010010110101001111001000111022211212212212111122111211121212112121212212112221222121211121221212122111111111111111", "positions_angstrom": [[2.818, 5.751, 10.156], [3.808, 2.941, 14.38], [4.464, 0.724, 10.027], [3.048, 6.274, 8.645], [6.723, 6.981, 10.162], [3.704, 4.766, 6.179], [3.866, 1.414, 7.69], [3.98, 9.789, 10.662], [1.274, 9.058, 12.784], [5.513, 8.206, 5.565], [5.331, 4.816, 10.484], [8.765, 9.824, 6.498], [5.03, 0.634, 8.507], [2.208, 0.648, 5.741], [2.712, 9.462, 13.496], [5.397, 1.536, 12.31], [5.662, 7.671, 9.121], [9.251, 8.449, 12.481], [8.472, 1.44, 10.033], [8.962, 6.721, 6.689], [3.72, 9.846, 12.24], [8.94, 5.704, 7.968], [10.147, 10.12, 5.653], [4.03, 5.592, 11.245], [7.987, 1.631, 8.484], [7.657, 6.452, 5.718], [0.04, 3.918, 9.126], [5.44, 9.821, 7.615], [5.764, 9.775, 6.008], [8.961, 4.293, 8.765], [3.399, 8.288, 14.312], [6.618, 0.93, 13.078], [0.753, 1.212, 9.497], [3.611, 1.467, 6.09], [2.461, 5.691, 5.576], [6.838, 5.421, 10.757], [8.666, 0.412, 7.687], [9.146, 1.602, 11.504], [1.766, 6.825, 7.823], [1.146, 10.148, 9.335], [6.324, 6.992, 7.762], [7.961, 4.508, 10.039], [3.223, 4.369, 13.895], [6.371, 1.542, 8.557], [6.106, 6.777, 6.157], [10.035, 0.374, 12.098], [8.414, 3.063, 7.835], [5.112, 5.533, 5.754], [2.601, 9.592, 9.858], [1.471, 6.856, 6.214], [5.38, 8.962, 10.23], [0.162, 9.198, 10.258], [4.819, 0.511, 5.413], [3.71, 4.403, 12.317], [8.879, 8.308, 7.094], [3.888, 5.544, 14.743], [3.632, 4.993, 7.8], [3.628, 3.132, 5.767], [4.432, 6.97, 11.88], [10.239, 2.792, 11.412], [10.465, 9.344, 11.862], [7.092, 5.821, 12.275], [1.202, 9.896, 6.16], [1.726, 8.403, 5.68], [8.249, 8.894, 13.712], [1.096, 9.805, 7.764], [4.09, 7.516, 8.843], [7.354, 10.024, 5.681], [7.978, 1.723, 12.61], [2.324, 2.944, 10.541], [0.819, 2.777, 10.13], [10.402, 6.494, 5.947], [4.05, 9.34, 22.153], [9.307, 9.335, 22.165], [5.197, 0.587, 22.587], [8.027, 0.627, 16.188], [1.566, 4.039, 18.954], [0.27, 2.335, 20.769], [1.625, 4.326, 13.902], [5.522, 5.839, 20.768], [5.193, 4.089, 22.582], [4.82, 3.949, 17.178], [4.046, 5.836, 22.152], [8.053, 2.335, 20.582], [5.741, 5.743, 18.056], [1.388, 0.587, 21.051], [6.389, 4.031, 19.045], [1.928, 5.944, 18.262], [9.311, 7.937, 17.505], [8.358, 3.942, 16.596], [0.273, 9.336, 20.77], [8.048, 5.838, 20.581], [1.326, 0.632, 18.695], [5.656, 7.001, 16.418], [1.814, 6.606, 16.415], [1.383, 7.585, 21.047], [3.706, 7.154, 15.897], [0.498, 2.558, 18.139], [6.334, 7.591, 18.922], [2.757, 0.591, 22.526], [5.367, 2.808, 15.55], [10.45, 7.581, 22.58], [10.425, 9.337, 18.303], [5.192, 7.587, 22.584], [6.841, 9.52, 16.771], [6.91, 2.229, 17.099], [8.011, 0.587, 22.544], [2.512, 0.293, 16.662], [4.047, 2.336, 22.155], [2.372, 0.129, 14.584], [2.796, 5.833, 20.564], [1.309, 1.971, 16.327], [1.384, 4.085, 21.048], [2.802, 9.348, 20.565], [9.152, 3.13, 18.299], [5.528, 9.34, 20.773], [5.305, 2.405, 18.508], [0.92, 9.476, 16.587], [2.753, 4.088, 22.521], [9.305, 2.332, 22.165], [0.268, 5.834, 20.765], [0.229, 4.286, 16.816], [8.007, 7.587, 22.538], [6.638, 4.087, 21.064], [10.45, 4.084, 22.583], [4.223, 1.426, 17.056], [2.8, 2.334, 20.564], [9.253, 4.72, 14.829], [2.754, 7.589, 22.516], [6.122, 0.579, 18.982], [5.521, 9.285, 18.177], [9.21, 2.168, 15.546], [9.302, 5.833, 22.164], [6.752, 4.122, 15.156], [8.007, 4.086, 22.538], [8.057, 9.344, 20.582], [0.298, 3.478, 15.059], [10.454, 0.584, 22.585], [1.128, 7.623, 18.956], [6.642, 0.588, 21.068], [9.161, 0.376, 17.844], [5.527, 2.337, 20.774], [6.637, 7.588, 21.065], [8.945, 9.905, 14.766], [6.472, 1.143, 14.706], [3.808, 6.364, 18.036], [7.597, 7.625, 16.489], [4.042, 2.544, 11.35], [3.802, 9.17, 17.148], [7.743, 7.546, 14.434], [6.95, 9.692, 12.949], [0.33, 10.396, 14.899], [6.128, 7.801, 12.068], [8.776, 6.431, 18.788], [7.723, 5.692, 17.332], [8.218, 1.71, 18.843], [0.283, 7.613, 16.177], [7.664, 5.519, 14.055]]}, "structure_after_r2SCAN": {"cell_angstrom": [10.5, 10.5, 28.0], "elements": "O O O Si O Si O Si O O O Si Si O Si O Si O O Si O O O Si Si O O O Si Si O Si O Si O Si O Si O Si O O Si O Si O O O O Si O O O O O O O O O O Si O Si O Si O O O O O Si O Hf Hf O Hf O O O O O O Hf O Hf Hf O Hf O Hf O O O O O Hf Hf Hf O O Hf O Hf O O O O Hf Hf O O O Hf O O O Hf O O Hf O O O Hf O O O O O O Hf O Hf O O O Hf O O Hf O O Hf O O O Mg Mg O O O Li Mg Li O Li Li Mg", "tags": "11101001101000111110100100000011100101010110010010110101001111001000111022211212212212111122111211121212112121212212112221222121211121221212122111111111111111", "positions_angstrom": [[2.751, 5.761, 10.139], [3.568, 2.89, 14.308], [4.468, 0.752, 10.026], [3.048, 6.274, 8.645], [6.672, 6.915, 10.189], [3.704, 4.766, 6.179], [3.866, 1.414, 7.69], [4.002, 9.8, 10.638], [1.257, 9.055, 12.726], [5.513, 8.206, 5.565], [5.239, 4.755, 10.444], [8.765, 9.824, 6.498], [5.03, 0.634, 8.507], [2.208, 0.648, 5.741], [2.692, 9.476, 13.432], [5.402, 1.691, 12.29], [5.66, 7.662, 9.146], [9.226, 8.437, 12.435], [8.473, 1.448, 10.029], [8.962, 6.721, 6.689], [3.699, 9.926, 12.203], [8.94, 5.704, 7.968], [10.147, 10.12, 5.653], [3.955, 5.564, 11.221], [7.987, 1.631, 8.484], [7.657, 6.452, 5.718], [0.04, 3.918, 9.126], [5.44, 9.821, 7.615], [5.764, 9.775, 6.008], [8.961, 4.293, 8.765], [3.441, 8.297, 14.181], [6.623, 1.029, 13.01], [0.751, 1.209, 9.488], [3.611, 1.467, 6.09], [2.461, 5.691, 5.576], [6.758, 5.342, 10.715], [8.666, 0.412, 7.687], [9.148, 1.629, 11.494], [1.766, 6.825, 7.823], [1.158, 10.151, 9.329], [6.324, 6.992, 7.762], [7.92, 4.475, 10.008], [2.988, 4.313, 13.808], [6.371, 1.542, 8.557], [6.106, 6.777, 6.157], [9.981, 0.364, 12.1], [8.414, 3.063, 7.835], [5.112, 5.533, 5.754], [2.616, 9.606, 9.835], [1.471, 6.856, 6.214], [5.384, 8.993, 10.161], [0.152, 9.21, 10.228], [4.819, 0.511, 5.413], [3.598, 4.39, 12.279], [8.879, 8.308, 7.094], [3.585, 5.507, 14.673], [3.632, 4.993, 7.8], [3.628, 3.132, 5.767], [4.396, 6.939, 11.835], [10.271, 2.782, 11.392], [10.44, 9.343, 11.826], [6.992, 5.621, 12.26], [1.202, 9.896, 6.16], [1.726, 8.403, 5.68], [8.15, 8.961, 13.564], [1.096, 9.805, 7.764], [4.09, 7.516, 8.843], [7.354, 10.024, 5.681], [7.991, 1.85, 12.593], [2.343, 2.958, 10.442], [0.828, 2.777, 10.1], [10.402, 6.494, 5.947], [3.957, 9.285, 22.023], [9.213, 9.28, 22.035], [5.103, 0.532, 22.457], [7.939, 0.583, 16.146], [1.512, 3.951, 18.893], [0.177, 2.28, 20.638], [1.385, 4.204, 13.719], [5.429, 5.784, 20.638], [5.099, 4.035, 22.452], [4.726, 3.868, 17.037], [3.953, 5.781, 22.022], [7.959, 2.28, 20.452], [5.503, 5.709, 17.963], [1.294, 0.532, 20.92], [6.278, 3.982, 18.894], [1.634, 5.846, 17.986], [9.095, 7.954, 17.355], [7.967, 3.865, 16.525], [0.18, 9.282, 20.64], [7.954, 5.784, 20.451], [1.255, 0.592, 18.585], [5.45, 7.011, 16.343], [1.581, 6.789, 16.233], [1.289, 7.531, 20.916], [3.499, 7.153, 15.792], [0.438, 2.524, 18.056], [6.16, 7.544, 18.806], [2.663, 0.537, 22.396], [5.138, 2.665, 15.422], [10.356, 7.526, 22.45], [10.262, 9.267, 18.223], [5.099, 7.532, 22.454], [6.69, 9.513, 16.68], [6.769, 2.134, 17.032], [7.917, 0.532, 22.414], [2.345, 0.236, 16.626], [3.954, 2.281, 22.025], [2.308, 0.094, 14.543], [2.702, 5.778, 20.434], [1.104, 1.894, 16.22], [1.29, 4.03, 20.918], [2.708, 9.293, 20.435], [9.133, 3.281, 18.089], [5.434, 9.285, 20.643], [5.139, 2.354, 18.417], [0.722, 9.48, 16.497], [2.66, 4.033, 22.391], [9.211, 2.278, 22.035], [0.174, 5.779, 20.635], [0.658, 4.376, 16.741], [7.914, 7.533, 22.408], [6.545, 4.033, 20.934], [10.356, 4.029, 22.453], [4.066, 1.39, 16.938], [2.707, 2.28, 20.434], [9.101, 4.781, 15.029], [2.66, 7.534, 22.386], [5.922, 0.523, 18.87], [5.358, 9.24, 18.076], [9.037, 2.209, 15.509], [9.208, 5.778, 22.034], [6.521, 4.006, 14.985], [7.913, 4.031, 22.408], [7.963, 9.29, 20.452], [0.174, 3.52, 15.097], [10.36, 0.529, 22.455], [0.916, 7.545, 18.814], [6.549, 0.533, 20.938], [9.06, 0.417, 17.815], [5.433, 2.282, 20.644], [6.544, 7.533, 20.935], [8.856, 9.818, 14.734], [6.413, 1.114, 14.64], [3.549, 6.179, 17.812], [7.365, 7.619, 16.361], [4.049, 2.58, 11.251], [3.621, 9.128, 17.074], [7.391, 7.613, 14.112], [6.978, 9.859, 12.788], [0.259, 10.412, 14.792], [6.101, 7.506, 12.41], [8.564, 6.383, 18.625], [7.467, 5.689, 17.171], [8.15, 1.85, 18.702], [0.046, 7.728, 15.981], [7.554, 5.39, 14.026]]}, "run_times": ["melt and quench of 2 cells with the learned potential PET-MAD, 64 runs (158 atoms): 2,810 to 4,881 s each on 4 vCPUs (AMD EPYC, Intel Xeon).", "r²SCAN relaxation, 128 runs (158 atoms): 86 to 916 s each on 16 vCPUs (AMD EPYC, Intel Xeon).", "HSE06 single point, 4 runs (158 atoms): 367 to 1,049 s each on 16 vCPUs (AMD EPYC, Intel Xeon)."]}